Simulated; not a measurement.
{"formula": "SrGaO(BO3)", "space_group": "Pccn", "property": "infrared spectrum", "method": {"name": "r²SCAN, from the harmonic vibrations at Γ and the Born charges", "program": "dft", "known_error": "In our tests of r²SCAN on 200 measured infrared and Raman lines of 41 crystals, half of the frequencies were within 1.6% and nine in ten within 7%, soft ones worst, but no intensity was compared with a measurement."}, "notes": ["By symmetry, the optical modes are 21Ag + 21B1g + 21B2g + 21B3g, seen in Raman spectra alone; 20B1u + 20B2u + 20B3u, seen in infrared spectra alone; and 21Au, seen in neither.", "Only a few kinds of bond are examined in naming a mode's motion, so it may also stretch others.", "The lines are at their harmonic, transverse frequencies. Stability away from Γ wasn't calculated. Intensities are areas, averaged over directions and for a mole of the formula as it's written. A relative one has the largest as 100, and is null where symmetry forbids the line. Brackets give the direction of the field that is absorbed. Only the main shares of the kinetic energy are given.", "The remaining notes are on the crystal's structure and ground state.", "The gap in r²SCAN is typically 20 to 30% too narrow, by our tests."], "caution": "Some of these results are doubtful; see the notes after them.", "values": {"infrared_active_lines": 60, "strongest_line_cm-1": 1209, "its_intensity_km_per_mol": 1142, "total_intensity_km_per_mol": 4564, "highest_polar_longitudinal_frequency_cm-1": 1372, "lines": [{"frequency_cm-1": 41, "symmetry": "B2u (∥ b)", "relative_intensity": 0, "raman_active": false, "kinetic_energy": "Sr 42%, Ga 34%, O 21%"}, {"frequency_cm-1": 41, "symmetry": "Ag", "relative_intensity": null, "raman_active": true, "kinetic_energy": "Sr 38%, Ga 28%, O 28%"}, {"frequency_cm-1": 49, "symmetry": "Au", "relative_intensity": null, "raman_active": false, "kinetic_energy": "Sr 41%, O 28%, Ga 26%"}, {"frequency_cm-1": 51, "symmetry": "B2g", "relative_intensity": null, "raman_active": true, "kinetic_energy": "Sr 46%, O 28%, Ga 20%"}, {"frequency_cm-1": 57, "symmetry": "B3g", "relative_intensity": null, "raman_active": true, "kinetic_energy": "Sr 44%, Ga 31%, O 22%"}, {"frequency_cm-1": 57, "symmetry": "B1g", "relative_intensity": null, "raman_active": true, "kinetic_energy": "O 51%, Sr 37%"}, {"frequency_cm-1": 77, "symmetry": "Ag", "relative_intensity": null, "raman_active": true, "kinetic_energy": "Ga 44%, O 33%, Sr 19%"}, {"frequency_cm-1": 78, "symmetry": "B1g", "relative_intensity": null, "raman_active": true, "kinetic_energy": "Ga 43%, Sr 28%, O 25%"}, {"frequency_cm-1": 82, "symmetry": "B2g", "relative_intensity": null, "raman_active": true, "kinetic_energy": "O 62%, Ga 20%"}, {"frequency_cm-1": 87, "symmetry": "B1u (∥ c)", "relative_intensity": 4, "raman_active": false, "kinetic_energy": "O 41%, Ga 33%, Sr 23%"}, {"frequency_cm-1": 90, "symmetry": "Ag", "relative_intensity": null, "raman_active": true, "kinetic_energy": "O 40%, Sr 29%, Ga 29%"}, {"frequency_cm-1": 91, "symmetry": "B3g", "relative_intensity": null, "raman_active": true, "kinetic_energy": "Ga 48%, O 34%, Sr 17%"}, {"frequency_cm-1": 95, "symmetry": "Au", "relative_intensity": null, "raman_active": false, "kinetic_energy": "Sr 61%, O 21%"}, {"frequency_cm-1": 95, "symmetry": "B1u (∥ c)", "relative_intensity": 1, "raman_active": false, "kinetic_energy": "Ga 44%, O 39%"}, {"frequency_cm-1": 97, "symmetry": "B2u (∥ b)", "relative_intensity": 0, "raman_active": false, "kinetic_energy": "Ga 39%, Sr 31%, O 29%"}, {"frequency_cm-1": 98, "symmetry": "B3g", "relative_intensity": null, "raman_active": true, "kinetic_energy": "Ga 41%, Sr 33%, O 24%"}, {"frequency_cm-1": 101, "symmetry": "B3u (∥ a)", "relative_intensity": 0, "raman_active": false, "kinetic_energy": "Sr 65%, O 24%"}, {"frequency_cm-1": 104, "symmetry": "B2g", "relative_intensity": null, "raman_active": true, "kinetic_energy": "Sr 72%, O 16%"}, {"frequency_cm-1": 105, "symmetry": "B1g", "relative_intensity": null, "raman_active": true, "kinetic_energy": "Sr 59%, O 28%"}, {"frequency_cm-1": 109, "symmetry": "B3u (∥ a)", "relative_intensity": 0, "raman_active": false, "kinetic_energy": "Sr 51%, O 33%"}, {"frequency_cm-1": 109, "symmetry": "Ag", "relative_intensity": null, "raman_active": true, "kinetic_energy": "Ga 50%, O 27%, Sr 21%"}, {"frequency_cm-1": 114, "symmetry": "B3g", "relative_intensity": null, "raman_active": true, "kinetic_energy": "Sr 56%, O 23%, Ga 17%"}, {"frequency_cm-1": 116, "symmetry": "B1u (∥ c)", "relative_intensity": 0, "raman_active": false, "kinetic_energy": "Ga 46%, Sr 29%, O 25%"}, {"frequency_cm-1": 118, "symmetry": "B2g", "relative_intensity": null, "raman_active": true, "kinetic_energy": "O 36%, Sr 35%, Ga 23%"}, {"frequency_cm-1": 120, "symmetry": "Au", "relative_intensity": null, "raman_active": false, "kinetic_energy": "Sr 63%, O 22%"}, {"frequency_cm-1": 125, "symmetry": "B3u (∥ a)", "relative_intensity": 0, "raman_active": false, "kinetic_energy": "Ga 36%, O 35%, Sr 27%"}, {"frequency_cm-1": 128, "symmetry": "B3g", "relative_intensity": null, "raman_active": true, "kinetic_energy": "O 47%, Ga 24%, Sr 23%"}, {"frequency_cm-1": 129, "symmetry": "B2u (∥ b)", "relative_intensity": 0, "raman_active": false, "kinetic_energy": "Sr 33%, Ga 32%, O 31%"}, {"frequency_cm-1": 130, "symmetry": "B1g", "relative_intensity": null, "raman_active": true, "kinetic_energy": "Sr 79%, O 18%"}, {"frequency_cm-1": 133, "symmetry": "B2g", "relative_intensity": null, "raman_active": true, "kinetic_energy": "Sr 59%, O 25%"}, {"frequency_cm-1": 135, "symmetry": "Au", "relative_intensity": null, "raman_active": false, "kinetic_energy": "O 59%, Sr 23%"}, {"frequency_cm-1": 137, "symmetry": "B2u (∥ b)", "relative_intensity": 3, "raman_active": false, "kinetic_energy": "Sr 46%, O 37%"}, {"frequency_cm-1": 139, "symmetry": "B3u (∥ a)", "relative_intensity": 0, "raman_active": false, "kinetic_energy": "O 53%, Sr 38%"}, {"frequency_cm-1": 141, "symmetry": "Ag", "relative_intensity": null, "raman_active": true, "kinetic_energy": "Sr 45%, O 41%"}, {"frequency_cm-1": 143, "symmetry": "B3g", "relative_intensity": null, "raman_active": true, "kinetic_energy": "Sr 75%, O 20%"}, {"frequency_cm-1": 143, "symmetry": "B1g", "relative_intensity": null, "raman_active": true, "kinetic_energy": "O 43%, Ga 40%"}, {"frequency_cm-1": 149, "symmetry": "Au", "relative_intensity": null, "raman_active": false, "kinetic_energy": "O 42%, Ga 28%, Sr 27%"}, {"frequency_cm-1": 157, "symmetry": "B1u (∥ c)", "relative_intensity": 0, "raman_active": false, "kinetic_energy": "O 69%, Sr 16%", "motion": "turns BO₃ groups"}, {"frequency_cm-1": 158, "symmetry": "Ag", "relative_intensity": null, "raman_active": true, "kinetic_energy": "O 58%, Sr 32%"}, {"frequency_cm-1": 159, "symmetry": "B2u (∥ b)", "relative_intensity": 2, "raman_active": false, "kinetic_energy": "Sr 62%, O 30%"}, {"frequency_cm-1": 162, "symmetry": "B3g", "relative_intensity": null, "raman_active": true, "kinetic_energy": "O 62%, Sr 20%, Ga 17%"}, {"frequency_cm-1": 163, "symmetry": "B1u (∥ c)", "relative_intensity": 0, "raman_active": false, "kinetic_energy": "Sr 77%"}, {"frequency_cm-1": 168, "symmetry": "B2u (∥ b)", "relative_intensity": 0, "raman_active": false, "kinetic_energy": "O 50%, Sr 27%, Ga 22%"}, {"frequency_cm-1": 174, "symmetry": "B3u (∥ a)", "relative_intensity": 3, "raman_active": false, "kinetic_energy": "O 62%, Sr 26%"}, {"frequency_cm-1": 177, "symmetry": "B2g", "relative_intensity": null, "raman_active": true, "kinetic_energy": "O 49%, Sr 37%"}, {"frequency_cm-1": 177, "symmetry": "B1u (∥ c)", "relative_intensity": 0, "raman_active": false, "kinetic_energy": "Sr 83%"}, {"frequency_cm-1": 178, "symmetry": "Ag", "relative_intensity": null, "raman_active": true, "kinetic_energy": "Sr 96%"}, {"frequency_cm-1": 182, "symmetry": "B1g", "relative_intensity": null, "raman_active": true, "kinetic_energy": "Sr 53%, O 32%"}, {"frequency_cm-1": 183, "symmetry": "Au", "relative_intensity": null, "raman_active": false, "kinetic_energy": "Sr 55%, O 30%"}, {"frequency_cm-1": 189, "symmetry": "B2g", "relative_intensity": null, "raman_active": true, "kinetic_energy": "O 67%, Sr 19%"}, {"frequency_cm-1": 194, "symmetry": "B3u (∥ a)", "relative_intensity": 6, "raman_active": false, "kinetic_energy": "O 52%, Sr 36%"}, {"frequency_cm-1": 202, "symmetry": "Au", "relative_intensity": null, "raman_active": false, "kinetic_energy": "O 76%", "motion": "shifts BO₃ groups"}, {"frequency_cm-1": 204, "symmetry": "B1g", "relative_intensity": null, "raman_active": true, "kinetic_energy": "O 81%", "motion": "shifts BO₃ groups"}, {"frequency_cm-1": 219, "symmetry": "B2u (∥ b)", "relative_intensity": 0, "raman_active": false, "kinetic_energy": "O 93%"}, {"frequency_cm-1": 221, "symmetry": "B1u (∥ c)", "relative_intensity": 0, "raman_active": false, "kinetic_energy": "O 93%"}, {"frequency_cm-1": 232, "symmetry": "Ag", "relative_intensity": null, "raman_active": true, "kinetic_energy": "O 83%"}, {"frequency_cm-1": 232, "symmetry": "B3u (∥ a)", "relative_intensity": 0, "raman_active": false, "kinetic_energy": "O 59%, Ga 35%"}, {"frequency_cm-1": 235, "symmetry": "B3g", "relative_intensity": null, "raman_active": true, "kinetic_energy": "O 87%"}, {"frequency_cm-1": 236, "symmetry": "B2g", "relative_intensity": null, "raman_active": true, "kinetic_energy": "O 58%, Ga 35%"}, {"frequency_cm-1": 237, "symmetry": "Ag", "relative_intensity": null, "raman_active": true, "kinetic_energy": "O 56%, Ga 28%", "motion": "shifts BO₃ groups"}, {"frequency_cm-1": 238, "symmetry": "B1u (∥ c)", "relative_intensity": 19, "raman_active": false, "kinetic_energy": "O 48%, Ga 38%"}, {"frequency_cm-1": 238, "symmetry": "Au", "relative_intensity": null, "raman_active": false, "kinetic_energy": "O 64%, Ga 31%"}, {"frequency_cm-1": 240, "symmetry": "B2u (∥ b)", "relative_intensity": 2, "raman_active": false, "kinetic_energy": "O 67%, Ga 22%"}, {"frequency_cm-1": 241, "symmetry": "B2u (∥ b)", "relative_intensity": 0, "raman_active": false, "kinetic_energy": "O 56%, Ga 29%", "motion": "shifts BO₃ groups"}, {"frequency_cm-1": 242, "symmetry": "B3g", "relative_intensity": null, "raman_active": true, "kinetic_energy": "O 64%, Ga 23%"}, {"frequency_cm-1": 243, "symmetry": "B1g", "relative_intensity": null, "raman_active": true, "kinetic_energy": "O 62%, Ga 31%"}, {"frequency_cm-1": 245, "symmetry": "Ag", "relative_intensity": null, "raman_active": true, "kinetic_energy": "O 75%"}, {"frequency_cm-1": 247, "symmetry": "B1u (∥ c)", "relative_intensity": 0, "raman_active": false, "kinetic_energy": "O 65%, B 16%", "motion": "shifts BO₃ groups"}, {"frequency_cm-1": 252, "symmetry": "B3g", "relative_intensity": null, "raman_active": true, "kinetic_energy": "O 68%"}, {"frequency_cm-1": 264, "symmetry": "Au", "relative_intensity": null, "raman_active": false, "kinetic_energy": "O 79%"}, {"frequency_cm-1": 270, "symmetry": "B1g", "relative_intensity": null, "raman_active": true, "kinetic_energy": "O 80%", "motion": "turns BO₃ groups"}, {"frequency_cm-1": 274, "symmetry": "B3u (∥ a)", "relative_intensity": 3, "raman_active": false, "kinetic_energy": "O 51%, Ga 46%"}, {"frequency_cm-1": 275, "symmetry": "B2g", "relative_intensity": null, "raman_active": true, "kinetic_energy": "O 54%, Ga 42%"}, {"frequency_cm-1": 277, "symmetry": "Au", "relative_intensity": null, "raman_active": false, "kinetic_energy": "Ga 51%, O 45%"}, {"frequency_cm-1": 282, "symmetry": "B1g", "relative_intensity": null, "raman_active": true, "kinetic_energy": "Ga 61%, O 38%"}, {"frequency_cm-1": 284, "symmetry": "B3u (∥ a)", "relative_intensity": 7, "raman_active": false, "kinetic_energy": "O 53%, Ga 42%"}, {"frequency_cm-1": 289, "symmetry": "B1u (∥ c)", "relative_intensity": 0, "raman_active": false, "kinetic_energy": "O 95%", "motion": "turns BO₃ groups"}, {"frequency_cm-1": 289, "symmetry": "B2g", "relative_intensity": null, "raman_active": true, "kinetic_energy": "O 58%, Ga 31%"}, {"frequency_cm-1": 291, "symmetry": "Au", "relative_intensity": null, "raman_active": false, "kinetic_energy": "O 67%, Ga 31%"}, {"frequency_cm-1": 296, "symmetry": "Ag", "relative_intensity": null, "raman_active": true, "kinetic_energy": "O 88%", "motion": "turns BO₃ groups"}, {"frequency_cm-1": 305, "symmetry": "B3u (∥ a)", "relative_intensity": 0, "raman_active": false, "kinetic_energy": "O 84%", "motion": "turns BO₃ groups"}, {"frequency_cm-1": 306, "symmetry": "B2u (∥ b)", "relative_intensity": 10, "raman_active": false, "kinetic_energy": "O 88%", "motion": "turns BO₃ groups"}, {"frequency_cm-1": 327, "symmetry": "B3g", "relative_intensity": null, "raman_active": true, "kinetic_energy": "O 79%", "motion": "turns BO₃ groups"}, {"frequency_cm-1": 331, "symmetry": "B1g", "relative_intensity": null, "raman_active": true, "kinetic_energy": "O 76%, Ga 15%"}, {"frequency_cm-1": 345, "symmetry": "B2g", "relative_intensity": null, "raman_active": true, "kinetic_energy": "O 86%", "motion": "turns BO₃ groups"}, {"frequency_cm-1": 347, "symmetry": "B3u (∥ a)", "relative_intensity": 0, "raman_active": false, "kinetic_energy": "O 85%", "motion": "turns BO₃ groups"}, {"frequency_cm-1": 348, "symmetry": "B2g", "relative_intensity": null, "raman_active": true, "kinetic_energy": "O 83%"}, {"frequency_cm-1": 349, "symmetry": "Ag", "relative_intensity": null, "raman_active": true, "kinetic_energy": "O 79%, Ga 15%", "motion": "turns BO₃ groups"}, {"frequency_cm-1": 350, "symmetry": "B1u (∥ c)", "relative_intensity": 0, "raman_active": false, "kinetic_energy": "O 79%, Ga 15%", "motion": "turns BO₃ groups"}, {"frequency_cm-1": 360, "symmetry": "B3g", "relative_intensity": null, "raman_active": true, "kinetic_energy": "O 81%", "motion": "turns BO₃ groups"}, {"frequency_cm-1": 361, "symmetry": "B2u (∥ b)", "relative_intensity": 0, "raman_active": false, "kinetic_energy": "O 81%", "motion": "turns BO₃ groups"}, {"frequency_cm-1": 362, "symmetry": "B1g", "relative_intensity": null, "raman_active": true, "kinetic_energy": "O 86%", "motion": "turns BO₃ groups"}, {"frequency_cm-1": 362, "symmetry": "Au", "relative_intensity": null, "raman_active": false, "kinetic_energy": "O 87%", "motion": "turns BO₃ groups"}, {"frequency_cm-1": 440, "symmetry": "B2u (∥ b)", "relative_intensity": 5, "raman_active": false, "kinetic_energy": "O 66%, B 22%", "motion": "shifts BO₃ groups"}, {"frequency_cm-1": 441, "symmetry": "B3u (∥ a)", "relative_intensity": 20, "raman_active": false, "kinetic_energy": "O 56%, Ga 28%, B 16%", "motion": "shifts BO₃ groups"}, {"frequency_cm-1": 448, "symmetry": "B2g", "relative_intensity": null, "raman_active": true, "kinetic_energy": "O 52%, Ga 33%"}, {"frequency_cm-1": 449, "symmetry": "Au", "relative_intensity": null, "raman_active": false, "kinetic_energy": "O 56%, Ga 27%, B 17%", "motion": "shifts BO₃ groups"}, {"frequency_cm-1": 452, "symmetry": "B1g", "relative_intensity": null, "raman_active": true, "kinetic_energy": "O 55%, Ga 29%, B 16%", "motion": "shifts BO₃ groups"}, {"frequency_cm-1": 452, "symmetry": "B3g", "relative_intensity": null, "raman_active": true, "kinetic_energy": "O 63%, B 23%", "motion": "shifts BO₃ groups"}, {"frequency_cm-1": 453, "symmetry": "Ag", "relative_intensity": null, "raman_active": true, "kinetic_energy": "O 64%, B 24%", "motion": "shifts BO₃ groups"}, {"frequency_cm-1": 457, "symmetry": "B1u (∥ c)", "relative_intensity": 0, "raman_active": false, "kinetic_energy": "O 67%, B 24%", "motion": "shifts BO₃ groups"}, {"frequency_cm-1": 569, "symmetry": "B3u (∥ a)", "relative_intensity": 2, "raman_active": false, "kinetic_energy": "O 74%, Ga 25%", "motion": "stretches Ga–O"}, {"frequency_cm-1": 569, "symmetry": "Au", "relative_intensity": null, "raman_active": false, "kinetic_energy": "O 74%, Ga 25%", "motion": "stretches Ga–O"}, {"frequency_cm-1": 573, "symmetry": "Ag", "relative_intensity": null, "raman_active": true, "kinetic_energy": "O 80%, Ga 18%", "motion": "stretches Ga–O"}, {"frequency_cm-1": 573, "symmetry": "B1g", "relative_intensity": null, "raman_active": true, "kinetic_energy": "O 75%, Ga 24%", "motion": "stretches Ga–O"}, {"frequency_cm-1": 573, "symmetry": "B3g", "relative_intensity": null, "raman_active": true, "kinetic_energy": "O 80%, Ga 18%", "motion": "stretches Ga–O"}, {"frequency_cm-1": 574, "symmetry": "B2g", "relative_intensity": null, "raman_active": true, "kinetic_energy": "O 76%, Ga 24%", "motion": "stretches Ga–O"}, {"frequency_cm-1": 599, "symmetry": "B2u (∥ b)", "relative_intensity": 19, "raman_active": false, "kinetic_energy": "O 82%, Ga 15%", "motion": "stretches Ga–O"}, {"frequency_cm-1": 623, "symmetry": "B1u (∥ c)", "relative_intensity": 20, "raman_active": false, "kinetic_energy": "O 86%", "motion": "stretches Ga–O"}, {"frequency_cm-1": 633, "symmetry": "B3g", "relative_intensity": null, "raman_active": true, "kinetic_energy": "O 85%", "motion": "stretches Ga–O"}, {"frequency_cm-1": 633, "symmetry": "Ag", "relative_intensity": null, "raman_active": true, "kinetic_energy": "O 85%", "motion": "stretches Ga–O"}, {"frequency_cm-1": 634, "symmetry": "B2u (∥ b)", "relative_intensity": 2, "raman_active": false, "kinetic_energy": "O 85%", "motion": "stretches Ga–O"}, {"frequency_cm-1": 637, "symmetry": "B1u (∥ c)", "relative_intensity": 16, "raman_active": false, "kinetic_energy": "O 92%", "motion": "stretches Ga–O"}, {"frequency_cm-1": 641, "symmetry": "Ag", "relative_intensity": null, "raman_active": true, "kinetic_energy": "O 98%", "motion": "bends BO₃ groups"}, {"frequency_cm-1": 641, "symmetry": "B3g", "relative_intensity": null, "raman_active": true, "kinetic_energy": "O 98%", "motion": "bends BO₃ groups"}, {"frequency_cm-1": 643, "symmetry": "B2u (∥ b)", "relative_intensity": 2, "raman_active": false, "kinetic_energy": "O 95%", "motion": "bends BO₃ groups"}, {"frequency_cm-1": 650, "symmetry": "B1g", "relative_intensity": null, "raman_active": true, "kinetic_energy": "O 95%", "motion": "bends BO₃ groups"}, {"frequency_cm-1": 650, "symmetry": "Au", "relative_intensity": null, "raman_active": false, "kinetic_energy": "O 95%", "motion": "bends BO₃ groups"}, {"frequency_cm-1": 652, "symmetry": "B2g", "relative_intensity": null, "raman_active": true, "kinetic_energy": "O 95%", "motion": "bends BO₃ groups"}, {"frequency_cm-1": 652, "symmetry": "B3u (∥ a)", "relative_intensity": 5, "raman_active": false, "kinetic_energy": "O 95%", "motion": "bends BO₃ groups"}, {"frequency_cm-1": 654, "symmetry": "B1u (∥ c)", "relative_intensity": 4, "raman_active": false, "kinetic_energy": "O 84%", "motion": "stretches Ga–O"}, {"frequency_cm-1": 705, "symmetry": "Au", "relative_intensity": null, "raman_active": false, "kinetic_energy": "B 74%, O 25%", "motion": "bends BO₃ groups"}, {"frequency_cm-1": 706, "symmetry": "B3u (∥ a)", "relative_intensity": 2, "raman_active": false, "kinetic_energy": "O 54%, B 42%", "motion": "bends BO₃ groups"}, {"frequency_cm-1": 707, "symmetry": "B1g", "relative_intensity": null, "raman_active": true, "kinetic_energy": "B 72%, O 27%", "motion": "bends BO₃ groups"}, {"frequency_cm-1": 708, "symmetry": "B2g", "relative_intensity": null, "raman_active": true, "kinetic_energy": "O 66%, B 29%", "motion": "bends BO₃ groups"}, {"frequency_cm-1": 709, "symmetry": "B2u (∥ b)", "relative_intensity": 5, "raman_active": false, "kinetic_energy": "B 76%, O 23%", "motion": "bends BO₃ groups"}, {"frequency_cm-1": 710, "symmetry": "B2g", "relative_intensity": null, "raman_active": true, "kinetic_energy": "O 51%, B 49%", "motion": "bends BO₃ groups"}, {"frequency_cm-1": 711, "symmetry": "B3u (∥ a)", "relative_intensity": 0, "raman_active": false, "kinetic_energy": "O 62%, B 36%", "motion": "bends BO₃ groups"}, {"frequency_cm-1": 713, "symmetry": "Ag", "relative_intensity": null, "raman_active": true, "kinetic_energy": "O 85%", "motion": "bends BO₃ groups"}, {"frequency_cm-1": 713, "symmetry": "B1u (∥ c)", "relative_intensity": 0, "raman_active": false, "kinetic_energy": "O 84%", "motion": "bends BO₃ groups"}, {"frequency_cm-1": 713, "symmetry": "B1g", "relative_intensity": null, "raman_active": true, "kinetic_energy": "O 86%", "motion": "bends BO₃ groups"}, {"frequency_cm-1": 714, "symmetry": "Au", "relative_intensity": null, "raman_active": false, "kinetic_energy": "O 84%", "motion": "bends BO₃ groups"}, {"frequency_cm-1": 717, "symmetry": "B3g", "relative_intensity": null, "raman_active": true, "kinetic_energy": "O 81%", "motion": "bends BO₃ groups"}, {"frequency_cm-1": 718, "symmetry": "B2u (∥ b)", "relative_intensity": 0, "raman_active": false, "kinetic_energy": "O 86%", "motion": "bends BO₃ groups"}, {"frequency_cm-1": 720, "symmetry": "Ag", "relative_intensity": null, "raman_active": true, "kinetic_energy": "B 75%, O 24%", "motion": "bends BO₃ groups"}, {"frequency_cm-1": 720, "symmetry": "B3g", "relative_intensity": null, "raman_active": true, "kinetic_energy": "B 69%, O 30%", "motion": "bends BO₃ groups"}, {"frequency_cm-1": 722, "symmetry": "B1u (∥ c)", "relative_intensity": 0, "raman_active": false, "kinetic_energy": "B 74%, O 25%", "motion": "bends BO₃ groups"}, {"frequency_cm-1": 727, "symmetry": "B1g", "relative_intensity": null, "raman_active": true, "kinetic_energy": "O 90%", "motion": "stretches Ga–O"}, {"frequency_cm-1": 728, "symmetry": "Au", "relative_intensity": null, "raman_active": false, "kinetic_energy": "O 92%", "motion": "stretches Ga–O"}, {"frequency_cm-1": 728, "symmetry": "B2g", "relative_intensity": null, "raman_active": true, "kinetic_energy": "O 87%", "motion": "stretches Ga–O"}, {"frequency_cm-1": 729, "symmetry": "B3u (∥ a)", "relative_intensity": 0, "raman_active": false, "kinetic_energy": "O 87%", "motion": "stretches Ga–O"}, {"frequency_cm-1": 961, "symmetry": "Au", "relative_intensity": null, "raman_active": false, "kinetic_energy": "O 98%", "motion": "stretches B–O symmetrically"}, {"frequency_cm-1": 962, "symmetry": "B1g", "relative_intensity": null, "raman_active": true, "kinetic_energy": "O 98%", "motion": "stretches B–O symmetrically"}, {"frequency_cm-1": 963, "symmetry": "B3g", "relative_intensity": null, "raman_active": true, "kinetic_energy": "O 99%", "motion": "stretches B–O symmetrically"}, {"frequency_cm-1": 965, "symmetry": "B3u (∥ a)", "relative_intensity": 5, "raman_active": false, "kinetic_energy": "O 98%", "motion": "stretches B–O symmetrically"}, {"frequency_cm-1": 965, "symmetry": "B2g", "relative_intensity": null, "raman_active": true, "kinetic_energy": "O 98%", "motion": "stretches B–O symmetrically"}, {"frequency_cm-1": 966, "symmetry": "Ag", "relative_intensity": null, "raman_active": true, "kinetic_energy": "O 99%", "motion": "stretches B–O symmetrically"}, {"frequency_cm-1": 968, "symmetry": "B2u (∥ b)", "relative_intensity": 1, "raman_active": false, "kinetic_energy": "O 99%", "motion": "stretches B–O symmetrically"}, {"frequency_cm-1": 971, "symmetry": "B1u (∥ c)", "relative_intensity": 0, "raman_active": false, "kinetic_energy": "O 99%", "motion": "stretches B–O symmetrically"}, {"frequency_cm-1": 1209, "symmetry": "B1u (∥ c)", "relative_intensity": 100, "raman_active": false, "kinetic_energy": "B 74%, O 26%", "motion": "stretches B–O antisymmetrically"}, {"frequency_cm-1": 1209, "symmetry": "Ag", "relative_intensity": null, "raman_active": true, "kinetic_energy": "B 74%, O 26%", "motion": "stretches B–O antisymmetrically"}, {"frequency_cm-1": 1213, "symmetry": "B2u (∥ b)", "relative_intensity": 0, "raman_active": false, "kinetic_energy": "B 74%, O 26%", "motion": "stretches B–O antisymmetrically"}, {"frequency_cm-1": 1213, "symmetry": "B3g", "relative_intensity": null, "raman_active": true, "kinetic_energy": "B 74%, O 26%", "motion": "stretches B–O antisymmetrically"}, {"frequency_cm-1": 1251, "symmetry": "B3u (∥ a)", "relative_intensity": 1, "raman_active": false, "kinetic_energy": "B 72%, O 28%", "motion": "stretches B–O antisymmetrically"}, {"frequency_cm-1": 1251, "symmetry": "B2g", "relative_intensity": null, "raman_active": true, "kinetic_energy": "B 72%, O 28%", "motion": "stretches B–O antisymmetrically"}, {"frequency_cm-1": 1259, "symmetry": "Au", "relative_intensity": null, "raman_active": false, "kinetic_energy": "B 72%, O 28%", "motion": "stretches B–O antisymmetrically"}, {"frequency_cm-1": 1259, "symmetry": "B1g", "relative_intensity": null, "raman_active": true, "kinetic_energy": "B 72%, O 28%", "motion": "stretches B–O antisymmetrically"}, {"frequency_cm-1": 1294, "symmetry": "B3u (∥ a)", "relative_intensity": 88, "raman_active": false, "kinetic_energy": "B 75%, O 25%", "motion": "stretches B–O antisymmetrically"}, {"frequency_cm-1": 1297, "symmetry": "B2g", "relative_intensity": null, "raman_active": true, "kinetic_energy": "B 75%, O 25%", "motion": "stretches B–O antisymmetrically"}, {"frequency_cm-1": 1302, "symmetry": "Au", "relative_intensity": null, "raman_active": false, "kinetic_energy": "B 74%, O 26%", "motion": "stretches B–O antisymmetrically"}, {"frequency_cm-1": 1306, "symmetry": "B1g", "relative_intensity": null, "raman_active": true, "kinetic_energy": "B 74%, O 26%", "motion": "stretches B–O antisymmetrically"}, {"frequency_cm-1": 1317, "symmetry": "B2u (∥ b)", "relative_intensity": 36, "raman_active": false, "kinetic_energy": "B 74%, O 26%", "motion": "stretches B–O antisymmetrically"}, {"frequency_cm-1": 1337, "symmetry": "B3g", "relative_intensity": null, "raman_active": true, "kinetic_energy": "B 73%, O 27%", "motion": "stretches B–O antisymmetrically"}, {"frequency_cm-1": 1352, "symmetry": "Ag", "relative_intensity": null, "raman_active": true, "kinetic_energy": "B 72%, O 28%", "motion": "stretches B–O antisymmetrically"}, {"frequency_cm-1": 1372, "symmetry": "B1u (∥ c)", "relative_intensity": 0, "raman_active": false, "kinetic_energy": "B 71%, O 29%", "motion": "stretches B–O antisymmetrically"}]}, "structure": {"cell": {"a": 8.943, "b": 15.324, "c": 5.809}, "sites": [["Sr", "8e", 0.1171, 0.1489, 0.1121], ["Ga", "8e", 0.2387, 0.5512, 0.1292], ["B", "8e", 0.019, 0.6437, 0.8671], ["O", "8e", 0.0708, 0.6177, 0.0818], ["O", "8e", 0.0969, 0.6236, 0.6676], ["O", "8e", 0.1113, 0.1893, 0.6484], ["O", "8e", 0.2259, 0.0196, 0.8812]], "relaxed_in": "r²SCAN", "starting_structure": "a measured one from the Crystallography Open Database"}, "ground_state": {"method": "r²SCAN", "program": "dft", "energy_above_hull_meV_per_atom": 0, "magnetic_order": "none"}, "notes_on_the_results": {"notes": ["The second strongest line, at 1294 cm⁻¹, is 88% as strong as the strongest, so a small error could make them change places.", "The Born charges, as means over directions and each element's atoms, are 2.48 for Sr, 2.57 for Ga, 2.06 for B and −1.78 for O. A line's dipole needn't follow from the mean Born charges, since their principal values run from 0.56 to 2.90 for B and from −2.73 to −0.78 for O."]}, "run_times": {"this_property": ["r²SCAN DFPT Γ-point phonons, permittivity and Born charges with their ground state (56 atoms, 12 k-points, further k-points of its own for the field's response): 3.7 min on 16 vCPUs (AMD EPYC)."]}}